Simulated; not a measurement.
{"material": "ZrO2 with Sr on 6.25% of the cation sites and Nb on 12.5% of the cation sites, stress-free", "wanted": "its permittivity, stiffness and piezoelectric constants", "series": ["Fluorite oxides with 2 Sr on cation sites and 4 Nb on cation sites, in a cell of 32 formula units, stress-free: the host changes", "ZrO2 with 2 X on cation sites and 4 Nb on cation sites, in a cell of 32 formula units, stress-free: the element X changes", "ZrO2 with n Sr on cation sites and 2n Nb on cation sites, in a cell of 32 formula units, stress-free: the number n changes"], "method": "Plane-wave PAW DFT in our DFT code, at 0 K, in a neutral periodic cell of 32 formula units, Zr26Nb4Sr2O64, with a smooth cutoff centred at 570 eV (510 in HSE06). Structures were searched with the learned potential PET-MAD, and relaxed on the forces of r²SCAN+rVV10. The cations are in one fixed quasi-random arrangement. The search for the tetragonal phase leans against forms in which Hf and Zr lose their eighth bond, so such a form can lie lower. The cell's edges are relaxed and its angles held, but for the monoclinic one. Values in r²SCAN, PBEsol, LDA and HSE06 are each relaxed again in that functional, on its own lattice. Gaps are between the last filled and the first empty level on four k-points that include Γ, after a search for lower electronic states. Optical permittivities and Born charges are by perturbation theory, on k-points that our DFT code refines. The ions' harmonic response, the stiffness and the Berry phases are by finite differences on the k-point (¼, ¼, ¼), and in HSE06 on those four points.", "definitions": "Permittivities are relative and at fixed strain, stiffnesses are at fixed field, and piezoelectric constants are the proper ones. All are those of one domain, with no part from moving walls, hopping defects or a change of phase. Axes 1, 2 and 3 are x, y and z, which lie along or near each cell's a, b and c. In the polar phase a is the long axis, and c points along the polarisation as counted from the fluorite structure. The tetragonal phase has a cell like the fluorite's, and its fourfold axis is that of its largest shift, which is usually a. d33f is along c, with the plane across it clamped. A mean is a third of the trace. The effective polar frequency is that at which one vibration with all the Born charges' strength would give the ions' part of the permittivity. The shifts are means along axis 3, for a field or a strain along it, and linearity is tested only there. Coordinations are Hoppe's effective ones.", "known_errors": ["Mean errors of r²SCAN+rVV10 against measurements at room temperature, with marks that were set beforehand: monoclinic and polar fluorites' static permittivity, 17% on 4 values (mark 25%); bulk yttria-stabilised zirconia's static permittivity, 21% on 4 values (mark 20%) and 44% on 1 change with doping, which misses; doped tetragonal and cubic films' static permittivity, 41% on 6 values (mark 25%), which misses; yttria-stabilised zirconia's optical permittivity, 9% on 1 value (mark 10%).", "For HfO2 and its alloys alone, the sizes were off by these amounts: static permittivity −31 to +145% (8 values).", "For ZrO2 and its alloys alone, the sizes were off by these amounts: static permittivity −11 to +27% (6 values); optical permittivity +9% (1 value).", "Laboratories differ by up to about half on these permittivities. Stiffnesses, piezoelectric constants, strained films and uncompensated vacancies weren't checked against measurements.", "Against denser k-meshes, in one or two doped cells, the semilocal permittivities, stiffnesses and e33 moved by 0.2% at most, and the shears' e by under 2%, but the one k-point splits tetragonal HfO2's two equal principal values by up to 6%.", "In 16 polar cells VASP, along our DFT code's patterns of shifts, differed on average by 2.9% in the ions' part of ε33, 3.7% in e33 and 0.6% in C33.", "In 3 doped hafnias, the standard deviation between two or three quasi-random arrangements was 0 to 2% in the monoclinic phase's mean static permittivity, 1 to 5% in the polar one's, 18 to 39% in the tetragonal one's and 7 to 43% in e33.", "In 5 doped zirconias, the standard deviation between two or three quasi-random arrangements was 0 to 1% in the monoclinic phase's mean static permittivity, 1 to 10% in the polar one's, 2 to 7% in the tetragonal one's and 3 to 32% in e33."], "doubts": ["Some of these results are doubtful; see the notes after them."], "phases": {"polar orthorhombic (Pca2₁)": {"mean_static_permittivity": {"r²SCAN+rVV10": 30.0, "r²SCAN": 31.9, "PBEsol": 31.3, "LDA": 28.8, "HSE06": 31.2}, "static_permittivity_11_22_33": {"r²SCAN+rVV10": [23.2, 33.8, 33.0], "r²SCAN": [23.6, 36.2, 35.8], "PBEsol": [24.7, 35.8, 33.3], "LDA": [23.2, 32.3, 30.8], "HSE06": [22.8, 35.5, 35.4]}, "mean_optical_permittivity": {"r²SCAN+rVV10": 5.15, "r²SCAN": 5.11, "PBEsol": 5.63, "LDA": 5.62, "HSE06": 4.74}, "e33_C_per_m2": {"r²SCAN+rVV10": -1.45, "r²SCAN": -1.48, "PBEsol": -1.3, "LDA": -1.43, "HSE06": -1.62}, "e31_C_per_m2": {"r²SCAN+rVV10": -2.36, "r²SCAN": -2.98, "PBEsol": -2.1, "LDA": -1.41, "HSE06": -3.45}, "e32_C_per_m2": {"r²SCAN+rVV10": -2.42, "r²SCAN": -2.59, "PBEsol": -2.19, "LDA": -2.05, "HSE06": -2.61}, "e15_C_per_m2": {"r²SCAN+rVV10": -0.17, "r²SCAN": -0.26, "PBEsol": -0.15, "LDA": -0.04, "HSE06": -0.35}, "e24_C_per_m2": {"r²SCAN+rVV10": 1.04, "r²SCAN": 1.05, "PBEsol": 1.09, "LDA": 1.08, "HSE06": 0.88}, "d33_pm_per_V": {"r²SCAN+rVV10": -0.9, "r²SCAN": -0.5, "PBEsol": -0.8, "LDA": -1.9, "HSE06": -1.0}, "d31_pm_per_V": {"r²SCAN+rVV10": -5.5, "r²SCAN": -9.2, "PBEsol": -4.8, "LDA": -1.4, "HSE06": -13.0}, "d32_pm_per_V": {"r²SCAN+rVV10": -4.8, "r²SCAN": -4.8, "PBEsol": -4.5, "LDA": -4.5, "HSE06": -4.0}, "d15_pm_per_V": {"r²SCAN+rVV10": -2.4, "r²SCAN": -4.3, "PBEsol": -2.3, "LDA": -0.5, "HSE06": -6.6}, "d24_pm_per_V": {"r²SCAN+rVV10": 14.0, "r²SCAN": 14.9, "PBEsol": 15.9, "LDA": 14.5, "HSE06": 12.1}, "d33f_pm_per_V": {"r²SCAN+rVV10": -3.94, "r²SCAN": -4.04, "PBEsol": -3.64, "LDA": -3.83, "HSE06": -4.4}, "C11_C22_C33_GPa": {"r²SCAN+rVV10": [305, 352, 367], "r²SCAN": [264, 345, 363], "PBEsol": [301, 343, 355], "LDA": [351, 366, 374], "HSE06": [233, 352, 365]}, "C23_C13_C12_GPa": {"r²SCAN+rVV10": [124, 98, 118], "r²SCAN": [120, 81, 99], "PBEsol": [123, 101, 121], "LDA": [134, 124, 148], "HSE06": [116, 62, 85]}, "C44_C55_C66_GPa": {"r²SCAN+rVV10": [75, 69, 101], "r²SCAN": [72, 59, 93], "PBEsol": [70, 65, 97], "LDA": [76, 75, 107], "HSE06": [74, 53, 92]}, "Hill_bulk_and_shear_moduli_GPa": {"r²SCAN+rVV10": [188, 92], "r²SCAN": [172, 87], "PBEsol": [187, 88], "LDA": [211, 95], "HSE06": [159, 85]}, "gap_eV": {"r²SCAN+rVV10": 3.49, "r²SCAN": 3.52, "PBEsol": 3.07, "LDA": 3.06, "HSE06": 4.73}, "lattice_constants_A": {"r²SCAN+rVV10": [5.284, 5.071, 5.122], "r²SCAN": [5.307, 5.084, 5.135], "PBEsol": [5.269, 5.061, 5.11], "LDA": [5.218, 5.026, 5.071], "HSE06": [5.295, 5.068, 5.12]}, "what_explains_them_in_r²SCAN+rVV10": {"volume_per_cation_site_A3": 34.31, "density_g_per_cm3": 5.962, "by_element": {"Nb": {"coordination": 6.2, "bond_A": 2.033, "bader_charge_e": 2.87, "mean_born_charge_e": 6.25, "shift_against_O_pm_per_MV_per_cm": 1.2, "shift_against_O_pm_per_percent_of_strain": -1.21}, "Zr": {"coordination": 6.5, "bond_A": 2.142, "bader_charge_e": 2.69, "mean_born_charge_e": 5.42, "shift_against_O_pm_per_MV_per_cm": 1.2, "shift_against_O_pm_per_percent_of_strain": -1.08}, "Sr": {"coordination": 6.9, "bond_A": 2.399, "bader_charge_e": 1.59, "mean_born_charge_e": 2.65, "shift_against_O_pm_per_MV_per_cm": 1.04, "shift_against_O_pm_per_percent_of_strain": -1.17}, "O": {"coordination": 3.2, "bond_A": 2.129, "bader_charge_e": -1.32, "mean_born_charge_e": -2.68}}, "largest_shear_stress_that_the_held_shape_leaves_GPa": 0.4, "anions'_mean_polar_shift_A": 0.255, "effective_polar_frequency_per_cm": 276, "ions'_part_of_the_permittivity_33": {"linear": 27.9, "between fields of ±1 MV/cm": 28.1}, "with_the_ions_clamped": {"e33_C_per_m2": 0.62, "C33_GPa": 422}, "ions'_part_of_e33_C_per_m2": {"linear": -2.08, "between strains of ±0.5%": -2.08}}}, "tetragonal (P4₂/nmc)": {"mean_static_permittivity": {"r²SCAN+rVV10": 40.6, "r²SCAN": 37.7, "PBEsol": 36.2, "LDA": 45.8, "HSE06": 35.8}, "static_permittivity's_principal_values": {"r²SCAN+rVV10": [19.6, 47.9, 54.4], "r²SCAN": [19.6, 41.9, 51.7], "PBEsol": [20.9, 40.6, 47.1], "LDA": [23.7, 54.4, 59.2], "HSE06": [19.6, 36.4, 51.4]}, "mean_optical_permittivity": {"r²SCAN+rVV10": 5.07, "r²SCAN": 5.02, "PBEsol": 5.52, "LDA": 5.7, "HSE06": 4.65}, "Hill_bulk_and_shear_moduli_GPa": {"r²SCAN+rVV10": [117, 41]}, "gap_eV": {"r²SCAN+rVV10": 3.68, "r²SCAN": 3.7, "PBEsol": 3.25, "LDA": 2.85, "HSE06": 4.91}, "lattice_constants_A": {"r²SCAN+rVV10": [5.311, 5.097, 5.119], "r²SCAN": [5.346, 5.109, 5.133], "PBEsol": [5.294, 5.089, 5.111], "LDA": [5.129, 5.049, 5.064], "HSE06": [5.339, 5.094, 5.12]}, "share_of_Hf_and_Zr_with_eight_bonds_of_those_that_vacancies_allow": {"r²SCAN+rVV10": 0.38, "r²SCAN": 0.31, "PBEsol": 0.35, "LDA": 0.88, "HSE06": 0.31}, "what_explains_them_in_r²SCAN+rVV10": {"volume_per_cation_site_A3": 34.64, "density_g_per_cm3": 5.906, "by_element": {"Nb": {"coordination": 5.2, "bond_A": 1.964, "bader_charge_e": 2.86, "mean_born_charge_e": 6.27, "shift_against_O_pm_per_MV_per_cm": 2.25}, "Zr": {"coordination": 6.2, "bond_A": 2.136, "bader_charge_e": 2.69, "mean_born_charge_e": 5.43, "shift_against_O_pm_per_MV_per_cm": 4.12}, "Sr": {"coordination": 7.8, "bond_A": 2.442, "bader_charge_e": 1.6, "mean_born_charge_e": 2.6, "shift_against_O_pm_per_MV_per_cm": 2.38}, "O": {"coordination": 3.0, "bond_A": 2.113, "bader_charge_e": -1.32, "mean_born_charge_e": -2.68}}, "largest_shear_stress_that_the_held_shape_leaves_GPa": 0.5, "anions'_mean_tetragonal_shift_along_a_b_c_A": [0.33, 0.05, 0.02], "effective_polar_frequency_per_cm": 230, "ions'_part_of_the_permittivity_33": {"linear": 44.7, "between fields of ±1 MV/cm": 81.4}}}, "monoclinic (P2₁/c)": {"mean_static_permittivity": {"r²SCAN+rVV10": 21.7, "r²SCAN": 22.3, "PBEsol": 22.6, "LDA": 21.1, "HSE06": 21.7}, "static_permittivity's_principal_values": {"r²SCAN+rVV10": [17.2, 23.2, 24.8], "r²SCAN": [17.6, 23.8, 25.5], "PBEsol": [17.9, 24.0, 25.9], "LDA": [16.8, 22.3, 24.1], "HSE06": [17.3, 23.0, 24.7]}, "mean_optical_permittivity": {"r²SCAN+rVV10": 5.01, "r²SCAN": 4.96, "PBEsol": 5.44, "LDA": 5.44, "HSE06": 4.59}, "Hill_bulk_and_shear_moduli_GPa": {"r²SCAN+rVV10": [160, 88]}, "gap_eV": {"r²SCAN+rVV10": 3.47, "r²SCAN": 3.47, "PBEsol": 3.05, "LDA": 3.05, "HSE06": 4.64}, "lattice_constants_A": {"r²SCAN+rVV10": [5.283, 5.142, 5.242], "r²SCAN": [5.325, 5.169, 5.24], "PBEsol": [5.288, 5.143, 5.224], "LDA": [5.228, 5.098, 5.193], "HSE06": [5.327, 5.167, 5.212]}, "what_explains_them_in_r²SCAN+rVV10": {"angles_deg": [90.0, 90.0, 98.9], "volume_per_cation_site_A3": 35.18, "density_g_per_cm3": 5.816, "by_element": {"Nb": {"coordination": 6.2, "bond_A": 2.031, "bader_charge_e": 2.86, "mean_born_charge_e": 6.16, "shift_against_O_pm_per_MV_per_cm": 0.66}, "Zr": {"coordination": 6.7, "bond_A": 2.142, "bader_charge_e": 2.68, "mean_born_charge_e": 5.36, "shift_against_O_pm_per_MV_per_cm": 0.64}, "Sr": {"coordination": 6.8, "bond_A": 2.384, "bader_charge_e": 1.59, "mean_born_charge_e": 2.64, "shift_against_O_pm_per_MV_per_cm": 0.56}, "O": {"coordination": 3.3, "bond_A": 2.129, "bader_charge_e": -1.32, "mean_born_charge_e": -2.64}}, "largest_shear_stress_that_the_held_shape_leaves_GPa": 0.7, "effective_polar_frequency_per_cm": 332, "ions'_part_of_the_permittivity_33": {"linear": 18.2, "between fields of ±1 MV/cm": 18.2}}}}, "changes": {"from": "ZrO2, stress-free", "the polar phase's mean static permittivity": {"r²SCAN+rVV10": 5.0, "r²SCAN": 6.1, "PBEsol": 4.9, "LDA": 4.3, "HSE06": 6.4, "methods_agree_on_the_sign": "yes"}, "the polar phase's e33, in C/m²": {"r²SCAN+rVV10": 0.21, "r²SCAN": 0.0, "PBEsol": 0.26, "LDA": 0.35, "HSE06": -0.21, "methods_agree_on_the_sign": "no"}, "the polar phase's d33 with its plane clamped, in pm/V": {"r²SCAN+rVV10": 0.49, "r²SCAN": -0.14, "PBEsol": 0.65, "LDA": 0.93, "HSE06": -0.84, "methods_agree_on_the_sign": "no"}, "the tetragonal phase's mean static permittivity": {"r²SCAN+rVV10": -8.1, "r²SCAN": -19.1, "PBEsol": -15.3, "LDA": 5.6, "HSE06": -16.5, "methods_agree_on_the_sign": "no"}, "the monoclinic phase's mean static permittivity": {"r²SCAN+rVV10": 1.9, "r²SCAN": 2.2, "PBEsol": 2.0, "LDA": 1.6, "HSE06": 2.5, "methods_agree_on_the_sign": "yes"}}, "r²SCAN+rVV10_structure_of_the_polar_phase": {"cell_A": [[10.569, 0.0, 0.0], [0.0, 10.142, 0.0], [0.0, 0.0, 10.244]], "fractional_positions": {"Nb": "0.9836 0.9905 0.9960; 0.4815 0.4890 0.5016; 0.5186 0.2587 0.2457; 0.2652 0.4869 0.7579", "Zr": "0.9850 0.9936 0.5015; 0.0123 0.7552 0.7493; 0.0199 0.7563 0.2498; 0.9865 0.4914 0.0014; 0.9829 0.4942 0.5002; 0.0132 0.2601 0.7508; 0.0130 0.2628 0.2535; 0.7608 0.9859 0.7515; 0.7667 0.9955 0.2476; 0.7285 0.7567 0.0046; 0.7404 0.7634 0.4958; 0.7655 0.4995 0.2461; 0.7379 0.2556 0.9932; 0.7367 0.2566 0.4986; 0.4859 0.9880 0.0001; 0.4860 0.9910 0.5036; 0.5176 0.7602 0.2610; 0.5030 0.5017 0.9982; 0.5109 0.2512 0.7447; 0.2628 0.9940 0.7484; 0.2644 0.9931 0.2488; 0.2384 0.7565 0.0059; 0.2350 0.7610 0.5026; 0.2687 0.4929 0.2482; 0.2371 0.2525 0.9976; 0.2332 0.2605 0.5002", "Sr": "0.7550 0.4958 0.7486; 0.5037 0.7497 0.7474", "O": "0.8606 0.8502 0.8755; 0.8868 0.8584 0.6251; 0.8676 0.8606 0.3703; 0.8984 0.8675 0.1216; 0.9435 0.5980 0.8360; 0.8310 0.6042 0.5576; 0.9404 0.5906 0.3181; 0.8298 0.5978 0.0806; 0.8807 0.3416 0.8827; 0.8904 0.3488 0.6156; 0.8603 0.3626 0.3719; 0.8900 0.3562 0.1262; 0.9354 0.0812 0.8290; 0.8199 0.0919 0.5711; 0.9305 0.0974 0.3236; 0.8174 0.0843 0.0635; 0.6239 0.9041 0.8848; 0.6381 0.8925 0.6188; 0.6166 0.9024 0.3743; 0.6359 0.8888 0.1312; 0.6438 0.6325 0.8878; 0.5754 0.6364 0.5496; 0.6912 0.6664 0.3241; 0.5755 0.6435 0.1125; 0.5993 0.3669 0.8820; 0.6167 0.3856 0.6040; 0.6022 0.3937 0.3636; 0.6458 0.3861 0.1230; 0.6873 0.1588 0.8138; 0.5728 0.1514 0.5708; 0.6837 0.1662 0.3147; 0.5682 0.1539 0.0847; 0.3493 0.8686 0.8831; 0.3701 0.8688 0.6139; 0.3662 0.8658 0.3721; 0.3894 0.8533 0.1261; 0.4170 0.5584 0.8259; 0.3246 0.5906 0.5811; 0.4309 0.5919 0.3387; 0.3273 0.5897 0.0753; 0.3512 0.3395 0.8645; 0.3816 0.3646 0.6236; 0.3661 0.3578 0.3747; 0.4003 0.3539 0.1273; 0.4340 0.0881 0.8242; 0.3247 0.1059 0.5796; 0.4378 0.1081 0.3192; 0.3178 0.0920 0.0753; 0.1033 0.8859 0.8825; 0.1315 0.8961 0.6278; 0.1163 0.8926 0.3761; 0.1396 0.8939 0.1245; 0.1920 0.6516 0.8172; 0.0755 0.6584 0.5729; 0.1894 0.6598 0.3218; 0.0792 0.6525 0.0784; 0.1219 0.3993 0.8718; 0.1388 0.3944 0.6289; 0.1151 0.3943 0.3747; 0.1419 0.3817 0.1243; 0.1749 0.1537 0.8266; 0.0713 0.1573 0.5733; 0.1826 0.1576 0.3224; 0.0610 0.1422 0.0691"}}, "notes_on_the_results": {"doubts": ["In r²SCAN+rVV10, r²SCAN, PBEsol and HSE06 the tetragonal cell has distorted with the cell's own period, and only 31 to 38% of the Hf and Zr that could have eight bonds keep them. That can halve its permittivity. The other methods are in a less distorted form.", "The tetragonal phase's ions don't respond linearly to fields of ±1 MV/cm in r²SCAN+rVV10, so its linear values may hold only for much smaller ones."]}, "run_times": ["one phase's search with PET-MAD, and its r²SCAN+rVV10 relaxations in our DFT code, 6 runs (96 atoms): 161 to 713 s each on 8 vCPUs (AMD EPYC, Intel Xeon).", "r²SCAN+rVV10 relaxations and responses to fields and strains, for 3 phases, in our DFT code (96 atoms): 3,098 s on 16 vCPUs (AMD EPYC).", "the phases relaxed again in r²SCAN, in our DFT code, with steps from PET-MAD (96 atoms): 239 s on 8 vCPUs (Intel Xeon).", "r²SCAN relaxations and responses to fields and strains, for 3 phases, in our DFT code (96 atoms): 1,812 s on 16 vCPUs (Intel Xeon).", "the phases relaxed again in PBEsol, in our DFT code, with steps from PET-MAD (96 atoms): 172 s on 8 vCPUs (Intel Xeon).", "PBEsol relaxations and responses to fields and strains, for 3 phases, in our DFT code (96 atoms): 1,138 s on 16 vCPUs (Intel Xeon).", "the phases relaxed again in LDA, in our DFT code, with steps from PET-MAD (96 atoms): 198 s on 8 vCPUs (AMD EPYC).", "LDA relaxations and responses to fields and strains, for 3 phases, in our DFT code (96 atoms): 1,823 s on 16 vCPUs (AMD EPYC).", "HSE06 relaxations and responses to fields and strains, for 3 phases, in our DFT code (96 atoms): 370 s on one H100."]}